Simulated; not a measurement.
{"material": "amorphous BeO on 4H-SiC", "family": "amorphous insulators on GaN and silicon carbide", "design": {"channel": "4H-SiC", "host": "Be", "guest": "Be", "share": 0.4, "nitrogen": 0}, "what": "one periodic stack of amorphous BeO and 4H-SiC(0001), with two interfaces", "formula": "Be71C120H24O83Si120", "method": "Quenched from the melt with the learned potential PET-MAD, and partly relaxed in r²SCAN with the channel's inner planes held. The barriers use this stack's line-up, HSE06 edges for the channel, and dielectric-dependent PBE0 edges for the vibrating glass. The channel is two mirrored halves, whose backs are capped with hydrogen and face each other across a gap.", "check_against_measurements": {"summary": "Barriers for holes were compared with 18 photoemission values from three groups, mostly of simple oxides on GaN. A change of insulator within one group's values was 0.63 eV off, against 1.03 eV for predicting no change, but among the metal oxides alone it was hardly better than predicting no change. Barriers for electrons failed the same check (1.6 eV off, no better than no change), and oxynitrides, the interface's own dipole and the other properties are unchecked.", "properties": {"barrier for holes": {"bar": "missed, with an error in a change of 0.63 eV, where 0.5 was allowed and predicting no change gives 1.03", "least_change_taken_as_resolved": "0.65 eV"}}, "failed": {"barrier for electrons": "an error in a change of 1.63 eV, against a bar of 0.50 and 1.60 for predicting no change"}}, "known_limit": "Against 12 measured cases on GaN and SiC, ten of this method's conduction edges were within about 0.8 eV, as often high as low. MgO's was about 3 eV too low, and that of an oxide of Al and Ti 1.5 eV too high. So a change in the barrier for electrons between insulators was no better than predicting none.", "caveats": ["By our own rule, a cell is partly crystallised if its cations' strongest Bragg peak is over half a perfect crystal's. Glassy ones have 0.15 to 0.4 of it, and some lie between.", "The hybrid's gaps of these glasses can miss those of real films by about 2 eV either way. Silica's is 9.9 eV against a measured 8.9 (Afanas'ev and Stesmans, 2000), and MgO's barriers on GaN are 2.3 eV for holes and 0.1 for electrons, against a measured 1.2 and 2.8 (Supardan and colleagues, 2019)."], "quench_ps": 14.7, "partly_crystallised": false, "strongest_bragg_peak_of_the_cations": 0.171, "barriers_ev": {"electrons": 2.346, "holes": 2.852}, "r2scan_gap_at_one_k_point_ev": 3.128, "largest_force_left_ev_angstrom": 0.052, "structure_from_learned_potential": {"lattice_angstrom": [[9.228, 5.328, 0.0], [-9.228, 5.328, 0.0], [0.0, 0.0, 43.299]], "sites_fractional": [["Si", 0.0023, 0.5133, 0.6316], ["Si", 0.1755, 0.8401, 0.6329], ["Si", 0.001, 0.0024, 0.6335], ["Si", 0.1787, 0.3433, 0.6329], ["Si", 0.3306, 0.6692, 0.6312], ["Si", 0.3317, 0.1686, 0.6344], ["Si", 0.5013, 0.5139, 0.6319], ["Si", 0.6712, 0.8391, 0.6318], ["Si", 0.5051, 0.0173, 0.6362], ["Si", 0.6757, 0.3411, 0.6336], ["Si", 0.8284, 0.6674, 0.6329], ["Si", 0.8414, 0.1697, 0.6337], ["C", 0.1691, 0.6741, 0.6166], ["C", 0.338, 0.008, 0.6186], ["C", 0.1673, 0.1702, 0.6191], ["C", 0.3358, 0.507, 0.616], ["C", 0.5017, 0.8425, 0.6212], ["C", 0.5022, 0.3393, 0.6214], ["C", 0.669, 0.6732, 0.6167], ["C", 0.8375, 0.0046, 0.6176], ["C", 0.6736, 0.1725, 0.6197], ["C", 0.8337, 0.5053, 0.6171], ["C", 0.0025, 0.8353, 0.6203], ["C", 0.0059, 0.3417, 0.6207], ["Si", 0.1669, 0.6679, 0.574], ["Si", 0.3344, 0.0014, 0.5751], ["Si", 0.1667, 0.167, 0.5751], ["Si", 0.3336, 0.501, 0.5738], ["Si", 0.5002, 0.8356, 0.5757], ["Si", 0.5002, 0.3341, 0.5758], ["Si", 0.6671, 0.6676, 0.5741], ["Si", 0.8342, 0.0008, 0.5745], ["Si", 0.6675, 0.1671, 0.5754], ["Si", 0.833, 0.5007, 0.5743], ["Si", 0.0003, 0.8334, 0.5754], ["Si", 0.001, 0.3347, 0.5755], ["C", 0.1667, 0.5, 0.5603], ["C", 0.3333, 0.8333, 0.5603], ["C", 0.1667, 1.0, 0.5603], ["C", 0.3333, 0.3333, 0.5603], ["C", 0.5, 0.6667, 0.5603], ["C", 0.5, 0.1667, 0.5603], ["C", 0.6667, 0.5, 0.5603], ["C", 0.8333, 0.8333, 0.5603], ["C", 0.6667, 1.0, 0.5603], ["C", 0.8333, 0.3333, 0.5603], ["C", 0.0, 0.6667, 0.5603], ["C", 0.0, 0.1667, 0.5603], ["Si", 0.1667, 0.5, 0.5166], ["Si", 0.3333, 0.8333, 0.5166], ["Si", 0.1667, 1.0, 0.5166], ["Si", 0.3333, 0.3333, 0.5166], ["Si", 0.5, 0.6667, 0.5166], ["Si", 0.5, 0.1667, 0.5166], ["Si", 0.6667, 0.5, 0.5166], ["Si", 0.8333, 0.8333, 0.5166], ["Si", 0.6667, 1.0, 0.5166], ["Si", 0.8333, 0.3333, 0.5166], ["Si", 0.0, 0.6667, 0.5166], ["Si", 0.0, 0.1667, 0.5166], ["C", 0.1667, 0.6667, 0.502], ["C", 0.3333, 0.0, 0.502], ["C", 0.1667, 0.1667, 0.502], ["C", 0.3333, 0.5, 0.502], ["C", 0.5, 0.8333, 0.502], ["C", 0.5, 0.3333, 0.502], ["C", 0.6667, 0.6667, 0.502], ["C", 0.8333, 0.0, 0.502], ["C", 0.6667, 0.1667, 0.502], ["C", 0.8333, 0.5, 0.502], ["C", 0.0, 0.8333, 0.502], ["C", 0.0, 0.3333, 0.502], ["Si", 0.1667, 0.6667, 0.4584], ["Si", 0.3333, 0.0, 0.4584], ["Si", 0.1667, 0.1667, 0.4584], ["Si", 0.3333, 0.5, 0.4584], ["Si", 0.5, 0.8333, 0.4584], ["Si", 0.5, 0.3333, 0.4584], ["Si", 0.6667, 0.6667, 0.4584], ["Si", 0.8333, 0.0, 0.4584], ["Si", 0.6667, 0.1667, 0.4584], ["Si", 0.8333, 0.5, 0.4584], ["Si", 0.0, 0.8333, 0.4584], ["Si", 0.0, 0.3333, 0.4584], ["C", 1.0, 0.5, 0.444], ["C", 0.1667, 0.8333, 0.444], ["C", 0.0, 0.0, 0.444], ["C", 0.1667, 0.3333, 0.444], ["C", 0.3333, 0.6667, 0.444], ["C", 0.3333, 0.1667, 0.444], ["C", 0.5, 0.5, 0.444], ["C", 0.6667, 0.8333, 0.444], ["C", 0.5, 1.0, 0.444], ["C", 0.6667, 0.3333, 0.444], ["C", 0.8333, 0.6667, 0.444], ["C", 0.8333, 0.1667, 0.444], ["Si", 1.0, 0.5, 0.4003], ["Si", 0.1667, 0.8333, 0.4003], ["Si", 0.0, 0.0, 0.4003], ["Si", 0.1667, 0.3333, 0.4003], ["Si", 0.3333, 0.6667, 0.4003], ["Si", 0.3333, 0.1667, 0.4003], ["Si", 0.5, 0.5, 0.4003], ["Si", 0.6667, 0.8333, 0.4003], ["Si", 0.5, 1.0, 0.4003], ["Si", 0.6667, 0.3333, 0.4003], ["Si", 0.8333, 0.6667, 0.4003], ["Si", 0.8333, 0.1667, 0.4003], ["C", 0.1667, 0.6667, 0.3857], ["C", 0.3333, 0.0, 0.3857], ["C", 0.1667, 0.1667, 0.3857], ["C", 0.3333, 0.5, 0.3857], ["C", 0.5, 0.8333, 0.3857], ["C", 0.5, 0.3333, 0.3857], ["C", 0.6667, 0.6667, 0.3857], ["C", 0.8333, 0.0, 0.3857], ["C", 0.6667, 0.1667, 0.3857], ["C", 0.8333, 0.5, 0.3857], ["C", 0.0, 0.8333, 0.3857], ["C", 0.0, 0.3333, 0.3857], ["H", 0.1667, 0.6667, 0.361], ["H", 0.3333, 0.0, 0.361], ["H", 0.1667, 0.1667, 0.361], ["H", 0.3333, 0.5, 0.361], ["H", 0.5, 0.8333, 0.361], ["H", 0.5, 0.3333, 0.361], ["H", 0.6667, 0.6667, 0.361], ["H", 0.8333, 0.0, 0.361], ["H", 0.6667, 0.1667, 0.361], ["H", 0.8333, 0.5, 0.361], ["H", 0.0, 0.8333, 0.361], ["H", 0.0, 0.3333, 0.361], ["Si", 0.9979, 0.5069, 1.0], ["Si", 0.1682, 0.834, 0.9997], ["Si", 0.0008, 0.005, 0.9987], ["Si", 0.1627, 0.3341, 0.0021], ["Si", 0.3337, 0.6639, 0.0015], ["Si", 0.3384, 0.1644, 0.0008], ["Si", 0.4903, 0.4948, 0.0001], ["Si", 0.6621, 0.8302, 0.0004], ["Si", 0.4975, 0.9907, 0.9984], ["Si", 0.6656, 0.335, 0.9997], ["Si", 0.8251, 0.6641, 0.9992], ["Si", 0.8339, 0.1692, 0.9981], ["C", 0.1672, 0.6682, 0.0144], ["C", 0.3332, 0.9969, 0.0146], ["C", 0.1689, 0.1671, 0.0141], ["C", 0.3295, 0.4974, 0.0162], ["C", 0.4988, 0.8303, 0.0158], ["C", 0.4994, 0.3333, 0.0146], ["C", 0.6609, 0.6629, 0.0144], ["C", 0.832, 0.9998, 0.0134], ["C", 0.6638, 0.165, 0.0122], ["C", 0.8301, 0.5009, 0.0146], ["C", 0.9975, 0.8331, 0.012], ["C", 0.9968, 0.3369, 0.0146], ["Si", 0.1668, 0.667, 0.0582], ["Si", 0.3335, 0.9992, 0.0582], ["Si", 0.1671, 0.1665, 0.0581], ["Si", 0.333, 0.4997, 0.059], ["Si", 0.5, 0.8331, 0.0586], ["Si", 0.5, 0.3335, 0.0583], ["Si", 0.6655, 0.6658, 0.0581], ["Si", 0.8331, 0.0001, 0.0575], ["Si", 0.6662, 0.1661, 0.0571], ["Si", 0.8326, 0.5, 0.0582], ["Si", 0.9994, 0.8334, 0.0573], ["Si", 0.999, 0.3342, 0.0581], ["C", 0.1667, 0.5, 0.0726], ["C", 0.3333, 0.8333, 0.0726], ["C", 0.1667, 1.0, 0.0726], ["C", 0.3333, 0.3333, 0.0726], ["C", 0.5, 0.6667, 0.0726], ["C", 0.5, 0.1667, 0.0726], ["C", 0.6667, 0.5, 0.0726], ["C", 0.8333, 0.8333, 0.0726], ["C", 0.6667, 1.0, 0.0726], ["C", 0.8333, 0.3333, 0.0726], ["C", 0.0, 0.6667, 0.0726], ["C", 0.0, 0.1667, 0.0726], ["Si", 0.1667, 0.5, 0.1163], ["Si", 0.3333, 0.8333, 0.1163], ["Si", 0.1667, 1.0, 0.1163], ["Si", 0.3333, 0.3333, 0.1163], ["Si", 0.5, 0.6667, 0.1163], ["Si", 0.5, 0.1667, 0.1163], ["Si", 0.6667, 0.5, 0.1163], ["Si", 0.8333, 0.8333, 0.1163], ["Si", 0.6667, 1.0, 0.1163], ["Si", 0.8333, 0.3333, 0.1163], ["Si", 0.0, 0.6667, 0.1163], ["Si", 0.0, 0.1667, 0.1163], ["C", 0.1667, 0.6667, 0.1309], ["C", 0.3333, 0.0, 0.1309], ["C", 0.1667, 0.1667, 0.1309], ["C", 0.3333, 0.5, 0.1309], ["C", 0.5, 0.8333, 0.1309], ["C", 0.5, 0.3333, 0.1309], ["C", 0.6667, 0.6667, 0.1309], ["C", 0.8333, 0.0, 0.1309], ["C", 0.6667, 0.1667, 0.1309], ["C", 0.8333, 0.5, 0.1309], ["C", 0.0, 0.8333, 0.1309], ["C", 0.0, 0.3333, 0.1309], ["Si", 0.1667, 0.6667, 0.1745], ["Si", 0.3333, 0.0, 0.1745], ["Si", 0.1667, 0.1667, 0.1745], ["Si", 0.3333, 0.5, 0.1745], ["Si", 0.5, 0.8333, 0.1745], ["Si", 0.5, 0.3333, 0.1745], ["Si", 0.6667, 0.6667, 0.1745], ["Si", 0.8333, 0.0, 0.1745], ["Si", 0.6667, 0.1667, 0.1745], ["Si", 0.8333, 0.5, 0.1745], ["Si", 0.0, 0.8333, 0.1745], ["Si", 0.0, 0.3333, 0.1745], ["C", 1.0, 0.5, 0.1889], ["C", 0.1667, 0.8333, 0.1889], ["C", 0.0, 0.0, 0.1889], ["C", 0.1667, 0.3333, 0.1889], ["C", 0.3333, 0.6667, 0.1889], ["C", 0.3333, 0.1667, 0.1889], ["C", 0.5, 0.5, 0.1889], ["C", 0.6667, 0.8333, 0.1889], ["C", 0.5, 1.0, 0.1889], ["C", 0.6667, 0.3333, 0.1889], ["C", 0.8333, 0.6667, 0.1889], ["C", 0.8333, 0.1667, 0.1889], ["Si", 1.0, 0.5, 0.2326], ["Si", 0.1667, 0.8333, 0.2326], ["Si", 0.0, 0.0, 0.2326], ["Si", 0.1667, 0.3333, 0.2326], ["Si", 0.3333, 0.6667, 0.2326], ["Si", 0.3333, 0.1667, 0.2326], ["Si", 0.5, 0.5, 0.2326], ["Si", 0.6667, 0.8333, 0.2326], ["Si", 0.5, 1.0, 0.2326], ["Si", 0.6667, 0.3333, 0.2326], ["Si", 0.8333, 0.6667, 0.2326], ["Si", 0.8333, 0.1667, 0.2326], ["C", 0.1667, 0.6667, 0.2472], ["C", 0.3333, 0.0, 0.2472], ["C", 0.1667, 0.1667, 0.2472], ["C", 0.3333, 0.5, 0.2472], ["C", 0.5, 0.8333, 0.2472], ["C", 0.5, 0.3333, 0.2472], ["C", 0.6667, 0.6667, 0.2472], ["C", 0.8333, 0.0, 0.2472], ["C", 0.6667, 0.1667, 0.2472], ["C", 0.8333, 0.5, 0.2472], ["C", 0.0, 0.8333, 0.2472], ["C", 0.0, 0.3333, 0.2472], ["H", 0.1667, 0.6667, 0.2719], ["H", 0.3333, 0.0, 0.2719], ["H", 0.1667, 0.1667, 0.2719], ["H", 0.3333, 0.5, 0.2719], ["H", 0.5, 0.8333, 0.2719], ["H", 0.5, 0.3333, 0.2719], ["H", 0.6667, 0.6667, 0.2719], ["H", 0.8333, 0.0, 0.2719], ["H", 0.6667, 0.1667, 0.2719], ["H", 0.8333, 0.5, 0.2719], ["H", 0.0, 0.8333, 0.2719], ["H", 0.0, 0.3333, 0.2719], ["O", 0.2286, 0.3638, 0.6695], ["Be", 0.1584, 0.9143, 0.7483], ["Be", 0.5028, 0.3684, 0.7398], ["Be", 0.4777, 0.3081, 0.8808], ["O", 0.0341, 0.1723, 0.9135], ["O", 0.3304, 0.5651, 0.7231], ["Be", 0.9318, 0.7237, 0.785], ["O", 0.808, 0.9531, 0.7212], ["Be", 0.3518, 0.7188, 0.7312], ["Be", 0.4337, 0.9304, 0.7452], ["O", 0.014, 0.7886, 0.8196], ["O", 0.9914, 0.8454, 0.8822], ["O", 0.0383, 0.4036, 0.8828], ["Be", 0.7724, 0.0522, 0.8407], ["Be", 0.3028, 0.4824, 0.9513], ["O", 0.8624, 0.1826, 0.9614], ["O", 0.4784, 0.8038, 0.8201], ["O", 0.062, 0.7363, 0.7619], ["O", 0.0311, 0.908, 0.728], ["O", 0.7616, 0.3582, 0.8673], ["Be", 0.0055, 0.2, 0.9495], ["O", 0.219, 0.0143, 0.7845], ["Be", 0.1494, 0.3366, 0.8952], ["O", 0.1584, 0.3409, 0.964], ["O", 0.9052, 0.1394, 0.8609], ["O", 0.0379, 0.342, 0.8142], ["O", 0.7694, 0.6357, 0.866], ["O", 0.3972, 0.3812, 0.7154], ["O", 0.3825, 0.2276, 0.7566], ["Be", 0.1205, 0.963, 0.8155], ["Be", 0.1217, 0.1339, 0.8446], ["Be", 0.3221, 0.623, 0.9048], ["Be", 0.4544, 0.1442, 0.7427], ["O", 0.2898, 0.6523, 0.8692], ["Be", 0.1614, 0.6695, 0.7733], ["O", 0.6967, 0.8409, 0.6692], ["Be", 0.1227, 0.6788, 0.9441], ["Be", 0.1209, 0.586, 0.8795], ["Be", 0.8766, 0.9344, 0.8022], ["O", 0.1795, 0.2904, 0.8596], ["Be", 0.742, 0.4101, 0.7925], ["Be", 0.8834, 0.883, 0.7408], ["O", 0.757, 0.9206, 0.8224], ["Be", 0.0144, 0.6398, 0.7316], ["Be", 0.1594, 0.9438, 0.8855], ["O", 0.9255, 0.1898, 0.766], ["O", 0.3091, 0.1481, 0.6725], ["O", 0.7923, 0.6393, 0.6704], ["O", 0.4557, 0.4771, 0.9624], ["O", 0.0334, 0.0712, 0.812], ["O", 0.0226, 0.6286, 0.86], ["O", 0.4881, 0.3429, 0.9146], ["Be", 0.7647, 0.3727, 0.7349], ["Be", 0.49, 0.8162, 0.9475], ["O", 0.3747, 0.9584, 0.8205], ["O", 0.3641, 0.3086, 0.8114], ["Be", 0.8915, 0.0612, 0.8915], ["O", 0.2943, 0.6413, 0.6684], ["Be", 0.8236, 0.5077, 0.946], ["O", 0.3233, 0.9887, 0.7252], ["Be", 0.2772, 0.2705, 0.6903], ["Be", 0.3754, 0.0307, 0.7899], ["O", 0.3032, 0.4687, 0.9141], ["Be", 0.1522, 0.4976, 0.7304], ["O", 0.8525, 0.1481, 0.6714], ["O", 0.1157, 0.4989, 0.768], ["O", 0.5007, 0.0654, 0.7672], ["Be", 0.947, 0.7248, 0.8571], ["Be", 0.8323, 0.7925, 0.8865], ["O", 0.8517, 0.8235, 0.7753], ["Be", 0.6349, 0.8381, 0.7204], ["O", 0.7625, 0.2219, 0.7184], ["O", 0.6059, 0.6263, 0.813], ["Be", 0.088, 0.6961, 0.8296], ["O", 0.6088, 0.6402, 0.9157], ["O", 0.487, 0.9529, 0.9619], ["O", 0.0157, 0.0395, 0.9614], ["O", 0.3665, 0.1542, 0.9629], ["O", 0.6167, 0.6832, 0.7183], ["Be", 0.8314, 0.9834, 0.685], ["O", 0.8641, 0.5245, 0.7202], ["Be", 0.0463, 0.2088, 0.792], ["Be", 0.3453, 0.7932, 0.8025], ["Be", 0.6841, 0.6978, 0.9463], ["O", 0.6259, 0.3194, 0.815], ["Be", 0.6324, 0.2218, 0.6958], ["Be", 0.0677, 0.0201, 0.7029], ["O", 0.0429, 0.3444, 0.7172], ["O", 0.1802, 0.8393, 0.9608], ["O", 0.2079, 0.8426, 0.6707], ["Be", 0.9689, 0.3599, 0.7803], ["Be", 0.3329, 0.9996, 0.6882], ["O", 0.9911, 0.5457, 0.9628], ["O", 0.7969, 0.6491, 0.9608], ["Be", 0.8408, 0.5225, 0.6845], ["O", 0.7774, 0.8979, 0.896], ["Be", 0.0602, 0.2348, 0.739], ["O", 0.4846, 0.4267, 0.8576], ["O", 0.2934, 0.9151, 0.8799], ["O", 0.331, 0.5194, 0.8196], ["O", 0.5902, 0.2927, 0.7261], ["Be", 0.2749, 0.2641, 0.739], ["O", 0.1929, 0.0302, 0.9173], ["O", 0.4996, 0.5596, 0.6681], ["O", 0.711, 0.3536, 0.6711], ["O", 0.1859, 0.6614, 0.8107], ["O", 0.5266, 0.5091, 0.7637], ["Be", 0.5207, 0.9648, 0.8273], ["Be", 0.0234, 0.3004, 0.8517], ["Be", 0.6105, 0.5917, 0.8511], ["O", 0.4737, 0.1914, 0.8586], ["O", 0.6549, 0.0933, 0.8387], ["Be", 0.1806, 0.5014, 0.8052], ["Be", 0.4722, 0.5506, 0.7309], ["Be", 0.3434, 0.0295, 0.8531], ["Be", 0.3228, 0.8, 0.8923], ["O", 0.9843, 0.9955, 0.6716], ["Be", 0.0833, 0.0666, 0.9286], ["O", 0.5034, 0.0621, 0.6738], ["Be", 0.6475, 0.2393, 0.845], ["Be", 0.7932, 0.1992, 0.753], ["Be", 0.6552, 0.6739, 0.6841], ["O", 0.6648, 0.3564, 0.9615], ["Be", 0.8856, 0.3963, 0.8903], ["O", 0.5566, 0.7043, 0.8608], ["O", 0.188, 0.6668, 0.9138], ["O", 0.158, 0.6493, 0.7181], ["Be", 0.2781, 0.1988, 0.784], ["Be", 0.6825, 0.6182, 0.7824], ["O", 0.8122, 0.3408, 0.7703], ["O", 0.3283, 0.7811, 0.7656], ["Be", 0.4922, 0.3092, 0.8308], ["O", 0.853, 0.4996, 0.9118], ["O", 0.4644, 0.7849, 0.9112], ["O", 0.5021, 0.859, 0.7242], ["Be", 0.4774, 0.4843, 0.9213], ["O", 0.6409, 0.8059, 0.9626], ["Be", 0.2626, 0.0009, 0.9446], ["Be", 0.1664, 0.6722, 0.6824], ["Be", 0.6003, 0.7678, 0.8958], ["Be", 0.5075, 0.2874, 0.9454], ["Be", 0.3395, 0.5315, 0.6846], ["Be", 0.3274, 0.3861, 0.8401], ["Be", 0.4003, 0.6624, 0.8446], ["Be", 0.7799, 0.5036, 0.8809], ["O", 0.179, 0.2646, 0.7679], ["Be", 0.4522, 0.4949, 0.798], ["O", 0.3393, 0.6493, 0.9637], ["O", 0.1942, 0.0404, 0.8484], ["O", 0.7958, 0.5685, 0.7854], ["O", 0.0012, 0.5519, 0.6684], ["Be", 0.6138, 0.7755, 0.8259], ["O", 0.1488, 0.1753, 0.7152], ["Be", 0.9012, 0.2557, 0.7]]}, "structure_after_r2scan": {"lattice_angstrom": [[9.228, 5.328, 0.0], [-9.228, 5.328, 0.0], [0.0, 0.0, 43.299]], "sites_fractional": [["Si", 0.001, 0.5093, 0.6316], ["Si", 0.1743, 0.8365, 0.633], ["Si", 0.0001, 0.9994, 0.6333], ["Si", 0.1775, 0.3398, 0.6329], ["Si", 0.3298, 0.6661, 0.6314], ["Si", 0.3308, 0.1653, 0.6343], ["Si", 0.5004, 0.5101, 0.6319], ["Si", 0.6698, 0.8355, 0.6319], ["Si", 0.5041, 0.0129, 0.6359], ["Si", 0.6742, 0.3372, 0.6335], ["Si", 0.8278, 0.664, 0.6329], ["Si", 0.8398, 0.1659, 0.6335], ["C", 0.1682, 0.6708, 0.6167], ["C", 0.337, 0.0047, 0.6186], ["C", 0.1665, 0.1673, 0.619], ["C", 0.3349, 0.5042, 0.6161], ["C", 0.5008, 0.8392, 0.6213], ["C", 0.5015, 0.3364, 0.6214], ["C", 0.6683, 0.6702, 0.6168], ["C", 0.8361, 0.0012, 0.6176], ["C", 0.6725, 0.1694, 0.6195], ["C", 0.8327, 0.5021, 0.6171], ["C", 0.0018, 0.8325, 0.6204], ["C", 0.0049, 0.3385, 0.6208], ["Si", 0.1667, 0.6674, 0.5741], ["Si", 0.3341, 0.0008, 0.5751], ["Si", 0.1665, 0.1665, 0.5751], ["Si", 0.3334, 0.5006, 0.5739], ["Si", 0.5, 0.8349, 0.5757], ["Si", 0.5001, 0.3337, 0.5758], ["Si", 0.667, 0.6672, 0.5741], ["Si", 0.8339, 0.0002, 0.5745], ["Si", 0.6674, 0.1666, 0.5754], ["Si", 0.8329, 0.5003, 0.5743], ["Si", 0.0002, 0.8328, 0.5755], ["Si", 0.001, 0.3342, 0.5755], ["C", 0.1667, 0.5, 0.5603], ["C", 0.3333, 0.8333, 0.5603], ["C", 0.1667, 1.0, 0.5603], ["C", 0.3333, 0.3333, 0.5603], ["C", 0.5, 0.6667, 0.5603], ["C", 0.5, 0.1667, 0.5603], ["C", 0.6667, 0.5, 0.5603], ["C", 0.8333, 0.8333, 0.5603], ["C", 0.6667, 1.0, 0.5603], ["C", 0.8333, 0.3333, 0.5603], ["C", 0.0, 0.6667, 0.5603], ["C", 0.0, 0.1667, 0.5603], ["Si", 0.1667, 0.5, 0.5166], ["Si", 0.3333, 0.8333, 0.5166], ["Si", 0.1667, 1.0, 0.5166], ["Si", 0.3333, 0.3333, 0.5166], ["Si", 0.5, 0.6667, 0.5166], ["Si", 0.5, 0.1667, 0.5166], ["Si", 0.6667, 0.5, 0.5166], ["Si", 0.8333, 0.8333, 0.5166], ["Si", 0.6667, 1.0, 0.5166], ["Si", 0.8333, 0.3333, 0.5166], ["Si", 0.0, 0.6667, 0.5166], ["Si", 0.0, 0.1667, 0.5166], ["C", 0.1667, 0.6667, 0.502], ["C", 0.3333, 0.0, 0.502], ["C", 0.1667, 0.1667, 0.502], ["C", 0.3333, 0.5, 0.502], ["C", 0.5, 0.8333, 0.502], ["C", 0.5, 0.3333, 0.502], ["C", 0.6667, 0.6667, 0.502], ["C", 0.8333, 0.0, 0.502], ["C", 0.6667, 0.1667, 0.502], ["C", 0.8333, 0.5, 0.502], ["C", 0.0, 0.8333, 0.502], ["C", 0.0, 0.3333, 0.502], ["Si", 0.1667, 0.6667, 0.4584], ["Si", 0.3333, 0.0, 0.4584], ["Si", 0.1667, 0.1667, 0.4584], ["Si", 0.3333, 0.5, 0.4584], ["Si", 0.5, 0.8333, 0.4584], ["Si", 0.5, 0.3333, 0.4584], ["Si", 0.6667, 0.6667, 0.4584], ["Si", 0.8333, 0.0, 0.4584], ["Si", 0.6667, 0.1667, 0.4584], ["Si", 0.8333, 0.5, 0.4584], ["Si", 0.0, 0.8333, 0.4584], ["Si", 0.0, 0.3333, 0.4584], ["C", 1.0, 0.5, 0.444], ["C", 0.1667, 0.8333, 0.444], ["C", 0.0, 0.0, 0.444], ["C", 0.1667, 0.3333, 0.444], ["C", 0.3333, 0.6667, 0.444], ["C", 0.3333, 0.1667, 0.444], ["C", 0.5, 0.5, 0.444], ["C", 0.6667, 0.8333, 0.444], ["C", 0.5, 1.0, 0.444], ["C", 0.6667, 0.3333, 0.444], ["C", 0.8333, 0.6667, 0.444], ["C", 0.8333, 0.1667, 0.444], ["Si", 1.0, 0.5, 0.4003], ["Si", 0.1667, 0.8333, 0.4003], ["Si", 0.0, 0.0, 0.4003], ["Si", 0.1667, 0.3333, 0.4003], ["Si", 0.3333, 0.6667, 0.4003], ["Si", 0.3333, 0.1667, 0.4003], ["Si", 0.5, 0.5, 0.4003], ["Si", 0.6667, 0.8333, 0.4003], ["Si", 0.5, 1.0, 0.4003], ["Si", 0.6667, 0.3333, 0.4003], ["Si", 0.8333, 0.6667, 0.4003], ["Si", 0.8333, 0.1667, 0.4003], ["C", 0.1667, 0.6667, 0.3857], ["C", 0.3333, 0.0, 0.3857], ["C", 0.1667, 0.1667, 0.3857], ["C", 0.3333, 0.5, 0.3857], ["C", 0.5, 0.8333, 0.3857], ["C", 0.5, 0.3333, 0.3857], ["C", 0.6667, 0.6667, 0.3857], ["C", 0.8333, 0.0, 0.3857], ["C", 0.6667, 0.1667, 0.3857], ["C", 0.8333, 0.5, 0.3857], ["C", 0.0, 0.8333, 0.3857], ["C", 0.0, 0.3333, 0.3857], ["H", 0.1667, 0.6667, 0.361], ["H", 0.3333, 0.0, 0.361], ["H", 0.1667, 0.1667, 0.361], ["H", 0.3333, 0.5, 0.361], ["H", 0.5, 0.8333, 0.361], ["H", 0.5, 0.3333, 0.361], ["H", 0.6667, 0.6667, 0.361], ["H", 0.8333, 0.0, 0.361], ["H", 0.6667, 0.1667, 0.361], ["H", 0.8333, 0.5, 0.361], ["H", 0.0, 0.8333, 0.361], ["H", 0.0, 0.3333, 0.361], ["Si", 0.9972, 0.5042, 0.0002], ["Si", 0.1672, 0.8314, 0.9997], ["Si", 0.0001, 0.0026, 0.999], ["Si", 0.1618, 0.3315, 0.0021], ["Si", 0.3327, 0.6614, 0.0014], ["Si", 0.3375, 0.162, 0.0008], ["Si", 0.4897, 0.4922, 0.0001], ["Si", 0.6619, 0.8281, 0.0003], ["Si", 0.497, 0.9885, 0.9981], ["Si", 0.6652, 0.3326, 0.9998], ["Si", 0.8252, 0.6622, 0.9992], ["Si", 0.8333, 0.1671, 0.9982], ["C", 0.1667, 0.6661, 0.0144], ["C", 0.3327, 0.9948, 0.0146], ["C", 0.1686, 0.1652, 0.0142], ["C", 0.3289, 0.4953, 0.0161], ["C", 0.4983, 0.8282, 0.0156], ["C", 0.4988, 0.3311, 0.0146], ["C", 0.6607, 0.661, 0.0143], ["C", 0.8312, 0.9977, 0.0135], ["C", 0.6633, 0.1629, 0.0122], ["C", 0.8298, 0.499, 0.0147], ["C", 0.9972, 0.8313, 0.0121], ["C", 0.9963, 0.3348, 0.0147], ["Si", 0.1669, 0.6667, 0.0581], ["Si", 0.3334, 0.9987, 0.058], ["Si", 0.1673, 0.1663, 0.0581], ["Si", 0.3328, 0.4993, 0.0589], ["Si", 0.4998, 0.8327, 0.0584], ["Si", 0.4998, 0.3331, 0.0582], ["Si", 0.6653, 0.6653, 0.058], ["Si", 0.8327, 0.9996, 0.0575], ["Si", 0.666, 0.1656, 0.0571], ["Si", 0.8324, 0.4996, 0.0581], ["Si", 0.9992, 0.833, 0.0573], ["Si", 0.999, 0.334, 0.0581], ["C", 0.1667, 0.5, 0.0726], ["C", 0.3333, 0.8333, 0.0726], ["C", 0.1667, 1.0, 0.0726], ["C", 0.3333, 0.3333, 0.0726], ["C", 0.5, 0.6667, 0.0726], ["C", 0.5, 0.1667, 0.0726], ["C", 0.6667, 0.5, 0.0726], ["C", 0.8333, 0.8333, 0.0726], ["C", 0.6667, 1.0, 0.0726], ["C", 0.8333, 0.3333, 0.0726], ["C", 0.0, 0.6667, 0.0726], ["C", 0.0, 0.1667, 0.0726], ["Si", 0.1667, 0.5, 0.1163], ["Si", 0.3333, 0.8333, 0.1163], ["Si", 0.1667, 1.0, 0.1163], ["Si", 0.3333, 0.3333, 0.1163], ["Si", 0.5, 0.6667, 0.1163], ["Si", 0.5, 0.1667, 0.1163], ["Si", 0.6667, 0.5, 0.1163], ["Si", 0.8333, 0.8333, 0.1163], ["Si", 0.6667, 1.0, 0.1163], ["Si", 0.8333, 0.3333, 0.1163], ["Si", 0.0, 0.6667, 0.1163], ["Si", 0.0, 0.1667, 0.1163], ["C", 0.1667, 0.6667, 0.1309], ["C", 0.3333, 0.0, 0.1309], ["C", 0.1667, 0.1667, 0.1309], ["C", 0.3333, 0.5, 0.1309], ["C", 0.5, 0.8333, 0.1309], ["C", 0.5, 0.3333, 0.1309], ["C", 0.6667, 0.6667, 0.1309], ["C", 0.8333, 0.0, 0.1309], ["C", 0.6667, 0.1667, 0.1309], ["C", 0.8333, 0.5, 0.1309], ["C", 0.0, 0.8333, 0.1309], ["C", 0.0, 0.3333, 0.1309], ["Si", 0.1667, 0.6667, 0.1745], ["Si", 0.3333, 0.0, 0.1745], ["Si", 0.1667, 0.1667, 0.1745], ["Si", 0.3333, 0.5, 0.1745], ["Si", 0.5, 0.8333, 0.1745], ["Si", 0.5, 0.3333, 0.1745], ["Si", 0.6667, 0.6667, 0.1745], ["Si", 0.8333, 0.0, 0.1745], ["Si", 0.6667, 0.1667, 0.1745], ["Si", 0.8333, 0.5, 0.1745], ["Si", 0.0, 0.8333, 0.1745], ["Si", 0.0, 0.3333, 0.1745], ["C", 1.0, 0.5, 0.1889], ["C", 0.1667, 0.8333, 0.1889], ["C", 0.0, 0.0, 0.1889], ["C", 0.1667, 0.3333, 0.1889], ["C", 0.3333, 0.6667, 0.1889], ["C", 0.3333, 0.1667, 0.1889], ["C", 0.5, 0.5, 0.1889], ["C", 0.6667, 0.8333, 0.1889], ["C", 0.5, 1.0, 0.1889], ["C", 0.6667, 0.3333, 0.1889], ["C", 0.8333, 0.6667, 0.1889], ["C", 0.8333, 0.1667, 0.1889], ["Si", 1.0, 0.5, 0.2326], ["Si", 0.1667, 0.8333, 0.2326], ["Si", 0.0, 0.0, 0.2326], ["Si", 0.1667, 0.3333, 0.2326], ["Si", 0.3333, 0.6667, 0.2326], ["Si", 0.3333, 0.1667, 0.2326], ["Si", 0.5, 0.5, 0.2326], ["Si", 0.6667, 0.8333, 0.2326], ["Si", 0.5, 1.0, 0.2326], ["Si", 0.6667, 0.3333, 0.2326], ["Si", 0.8333, 0.6667, 0.2326], ["Si", 0.8333, 0.1667, 0.2326], ["C", 0.1667, 0.6667, 0.2472], ["C", 0.3333, 0.0, 0.2472], ["C", 0.1667, 0.1667, 0.2472], ["C", 0.3333, 0.5, 0.2472], ["C", 0.5, 0.8333, 0.2472], ["C", 0.5, 0.3333, 0.2472], ["C", 0.6667, 0.6667, 0.2472], ["C", 0.8333, 0.0, 0.2472], ["C", 0.6667, 0.1667, 0.2472], ["C", 0.8333, 0.5, 0.2472], ["C", 0.0, 0.8333, 0.2472], ["C", 0.0, 0.3333, 0.2472], ["H", 0.1667, 0.6667, 0.2719], ["H", 0.3333, 0.0, 0.2719], ["H", 0.1667, 0.1667, 0.2719], ["H", 0.3333, 0.5, 0.2719], ["H", 0.5, 0.8333, 0.2719], ["H", 0.5, 0.3333, 0.2719], ["H", 0.6667, 0.6667, 0.2719], ["H", 0.8333, 0.0, 0.2719], ["H", 0.6667, 0.1667, 0.2719], ["H", 0.8333, 0.5, 0.2719], ["H", 0.0, 0.8333, 0.2719], ["H", 0.0, 0.3333, 0.2719], ["O", 0.2282, 0.3585, 0.6695], ["Be", 0.1593, 0.9035, 0.7479], ["Be", 0.4998, 0.356, 0.7397], ["Be", 0.4755, 0.2981, 0.8811], ["O", 0.032, 0.1659, 0.9136], ["O", 0.3299, 0.5566, 0.723], ["Be", 0.9299, 0.7133, 0.7848], ["O", 0.8102, 0.9447, 0.7211], ["Be", 0.3552, 0.7101, 0.7318], ["Be", 0.4337, 0.9201, 0.7456], ["O", 0.0122, 0.7775, 0.8198], ["O", 0.9899, 0.8341, 0.8824], ["O", 0.0362, 0.3935, 0.8828], ["Be", 0.7703, 0.0392, 0.8408], ["Be", 0.3011, 0.4773, 0.9514], ["O", 0.8609, 0.1803, 0.9614], ["O", 0.4763, 0.7909, 0.8197], ["O", 0.06, 0.7246, 0.7619], ["O", 0.0336, 0.8987, 0.7272], ["O", 0.7588, 0.3449, 0.868], ["Be", 0.0033, 0.196, 0.9497], ["O", 0.2187, 0.0029, 0.7848], ["Be", 0.1478, 0.3286, 0.8954], ["O", 0.1564, 0.3368, 0.9639], ["O", 0.9041, 0.128, 0.8608], ["O", 0.0348, 0.3312, 0.8141], ["O", 0.7676, 0.6242, 0.866], ["O", 0.3959, 0.3714, 0.7154], ["O", 0.3792, 0.2151, 0.7564], ["Be", 0.1202, 0.951, 0.8158], ["Be", 0.1187, 0.1222, 0.8448], ["Be", 0.3216, 0.6151, 0.9047], ["Be", 0.4532, 0.1329, 0.7428], ["O", 0.2881, 0.6425, 0.8692], ["Be", 0.1589, 0.6575, 0.7732], ["O", 0.6954, 0.8349, 0.6694], ["Be", 0.123, 0.6735, 0.9444], ["Be", 0.1191, 0.5762, 0.8797], ["Be", 0.8764, 0.9241, 0.802], ["O", 0.1773, 0.2794, 0.8596], ["Be", 0.7406, 0.398, 0.7929], ["Be", 0.8866, 0.8746, 0.7405], ["O", 0.7554, 0.9083, 0.8222], ["Be", 0.0106, 0.6284, 0.7316], ["Be", 0.157, 0.9345, 0.8862], ["O", 0.9223, 0.1775, 0.7658], ["O", 0.3077, 0.1428, 0.6724], ["O", 0.7903, 0.6329, 0.6705], ["O", 0.4529, 0.4716, 0.9624], ["O", 0.0318, 0.0609, 0.812], ["O", 0.0197, 0.6165, 0.8598], ["O", 0.4887, 0.3363, 0.9148], ["Be", 0.7617, 0.3612, 0.7348], ["Be", 0.4895, 0.8128, 0.9475], ["O", 0.3721, 0.9455, 0.821], ["O", 0.3618, 0.2956, 0.8114], ["Be", 0.8894, 0.0524, 0.8918], ["O", 0.2931, 0.6362, 0.6685], ["Be", 0.8244, 0.5025, 0.9462], ["O", 0.3243, 0.9772, 0.7253], ["Be", 0.2754, 0.2631, 0.69], ["Be", 0.3751, 0.0198, 0.7905], ["O", 0.302, 0.4614, 0.9141], ["Be", 0.1499, 0.4881, 0.7301], ["O", 0.8505, 0.1419, 0.6713], ["O", 0.1132, 0.4876, 0.7677], ["O", 0.5, 0.0552, 0.7676], ["Be", 0.9457, 0.7142, 0.8573], ["Be", 0.8309, 0.7821, 0.8866], ["O", 0.8565, 0.8172, 0.775], ["Be", 0.6374, 0.8293, 0.7206], ["O", 0.7597, 0.2108, 0.7185], ["O", 0.603, 0.6131, 0.8129], ["Be", 0.0839, 0.6824, 0.8294], ["O", 0.6077, 0.6329, 0.9161], ["O", 0.4865, 0.9501, 0.9616], ["O", 0.0141, 0.0359, 0.9617], ["O", 0.3657, 0.1501, 0.9628], ["O", 0.6171, 0.6736, 0.7185], ["Be", 0.831, 0.9767, 0.6848], ["O", 0.8602, 0.5136, 0.7203], ["Be", 0.0436, 0.197, 0.7919], ["Be", 0.3424, 0.7807, 0.8027], ["Be", 0.6855, 0.6953, 0.9464], ["O", 0.624, 0.3072, 0.8154], ["Be", 0.6299, 0.2127, 0.6953], ["Be", 0.068, 0.0118, 0.7022], ["O", 0.0404, 0.3341, 0.7172], ["O", 0.1798, 0.8351, 0.9608], ["O", 0.2074, 0.8365, 0.6707], ["Be", 0.9664, 0.3488, 0.7802], ["Be", 0.3335, 0.989, 0.6883], ["O", 0.9906, 0.5419, 0.9629], ["O", 0.7972, 0.6464, 0.9608], ["Be", 0.8381, 0.5149, 0.6844], ["O", 0.7768, 0.8883, 0.8958], ["Be", 0.0575, 0.2239, 0.7389], ["O", 0.482, 0.4153, 0.8577], ["O", 0.292, 0.9072, 0.8809], ["O", 0.3278, 0.5067, 0.8194], ["O", 0.5873, 0.2811, 0.7261], ["Be", 0.2727, 0.253, 0.7388], ["O", 0.1902, 0.0242, 0.9175], ["O", 0.4982, 0.5546, 0.6682], ["O", 0.7095, 0.3468, 0.6711], ["O", 0.1829, 0.6488, 0.8106], ["O", 0.5234, 0.4963, 0.7636], ["Be", 0.5178, 0.9509, 0.8278], ["Be", 0.0213, 0.2896, 0.8515], ["Be", 0.6083, 0.5798, 0.8513], ["O", 0.4712, 0.1803, 0.8591], ["O", 0.6515, 0.079, 0.8394], ["Be", 0.1778, 0.4889, 0.8052], ["Be", 0.4712, 0.5399, 0.7307], ["Be", 0.3412, 0.019, 0.8537], ["Be", 0.321, 0.7916, 0.8928], ["O", 0.9831, 0.9903, 0.6714], ["Be", 0.0826, 0.0626, 0.9292], ["O", 0.5023, 0.0551, 0.6737], ["Be", 0.6455, 0.2262, 0.8457], ["Be", 0.7891, 0.1866, 0.7532], ["Be", 0.6544, 0.6668, 0.684], ["O", 0.6651, 0.353, 0.9616], ["Be", 0.8835, 0.3851, 0.8909], ["O", 0.5545, 0.6927, 0.8608], ["O", 0.1859, 0.6584, 0.9139], ["O", 0.1538, 0.6387, 0.718], ["Be", 0.2759, 0.1863, 0.784], ["Be", 0.6761, 0.5996, 0.7826], ["O", 0.8093, 0.3291, 0.7704], ["O", 0.3265, 0.7698, 0.7657], ["Be", 0.4899, 0.2966, 0.831], ["O", 0.8521, 0.4906, 0.912], ["O", 0.4634, 0.778, 0.9111], ["O", 0.505, 0.8502, 0.7251], ["Be", 0.4781, 0.4772, 0.9222], ["O", 0.6405, 0.8026, 0.9624], ["Be", 0.2623, 0.9962, 0.9447], ["Be", 0.1639, 0.6651, 0.6824], ["Be", 0.5985, 0.7584, 0.8957], ["Be", 0.508, 0.2816, 0.9457], ["Be", 0.3384, 0.5256, 0.6842], ["Be", 0.3246, 0.3737, 0.8401], ["Be", 0.3979, 0.6505, 0.8446], ["Be", 0.7795, 0.4927, 0.8809], ["O", 0.1766, 0.2531, 0.7679], ["Be", 0.4486, 0.4821, 0.798], ["O", 0.3381, 0.6449, 0.9635], ["O", 0.1919, 0.0293, 0.8485], ["O", 0.7937, 0.5568, 0.7857], ["O", 0.9992, 0.547, 0.6684], ["Be", 0.6122, 0.7634, 0.8257], ["O", 0.1463, 0.1661, 0.7151], ["Be", 0.8983, 0.2469, 0.6999]]}, "definitions": "The barrier for holes is the channel's valence edge less the insulator's, and that for electrons is the insulator's conduction edge less the channel's. By our own rule, the glass's valence edge passes over one filled level for every 20 anions, which in oxides usually puts it 0.2 to 0.7 eV under the highest, and with nitrogen can put it further. Its conduction edge passes over up to as many empty levels that are spread over fewer than ten atoms.", "run_times": ["r²SCAN and HSE06 on the channel's crystal (8 atoms): 8 s on 16 vCPUs (Intel Xeon).", "melt, quench and vibrations of the glass with PET-MAD, 6 runs (152 atoms): 3,662 to 5,825 s each on 4 vCPUs (AMD EPYC).", "r²SCAN relaxation of the glass in the DFT code, 6 runs (152 atoms): 61 to 230 s each on 16 vCPUs (AMD EPYC, Intel Xeon).", "levels of the glass in the DFT code, once with HSE06 and twice with dielectric-dependent PBE0, 6 runs (152 atoms): 126 to 235 s each on 16 vCPUs (AMD EPYC, Intel Xeon).", "melt and quench of the insulator on the channel with PET-MAD, 10 runs (322 atoms): 1,888 to 2,488 s each on 16 vCPUs (AMD EPYC).", "r²SCAN relaxation of the stack in the DFT code, 10 runs (418 atoms): 136 to 324 s each on 16 vCPUs (AMD EPYC)."]}